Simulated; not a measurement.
{"series": "The ions of CuF₂₋ₙ(dmap)ₙ, in the gas", "what_changes": "the number of F ligands that dmap replaces, n", "about": "These values are gathered from the members' own records, and the series may have further members that aren't given here. A pair of members is compared in the methods that have both. The methods disagree on it if two put it in opposite orders, each by more than any stated margin, and it's otherwise too close to tell if one is within that margin. Signs are counted likewise. A percentage is null where the mean size is within the margin. Agreement between methods doesn't show that they're right.", "quantities": [{"quantity": "the vertical ionisation energy, in eV", "methods_and_checks": ["Single points in PySCF, in a triple-zeta basis with diffuse functions (quadruple zeta for CCSD(T)), on ωB97X-D3(BJ) structures, with a shared spin–orbit shift and, unless the value is vertical, zero-point energy. A member may never have been made. The check that follows covers only the members that are marked as within it. On 24 measured vertical ionisation energies of transition metals' compounds (d⁰ and d¹⁰ halides and oxides, metallocenes and two carbonyls), ωB97M-V is off by a mean of 0.22 eV (2.3%), which passes the limit of 5% that was set beforehand, as do its trends."], "members": [{"member": "CuF2", "note": "It's within the check. In r²SCAN-D4, CuF2⁺ at the neutral's structure slid away from the electronic state that it started in.", "ωB97M-V": 13.15, "PBE0-D3(BJ)": 12.77, "r²SCAN-D4": 12.23, "B2GP-PLYP-D3(BJ)": 13.35, "CCSD(T)": 13.43}, {"member": "CuF(dmap)", "ωB97M-V": 8.85, "PBE0-D3(BJ)": 8.61, "r²SCAN-D4": 8.22, "B2GP-PLYP-D3(BJ)": 9.03}, {"member": "Cu(dmap)2", "note": "ωB97M-V lies 0.35 eV outside the other functionals' range for this value, so the main value is unsure. In smaller compounds of transition metals where it did so, CCSD(T) usually lay towards the others.", "ωB97M-V": 7.2, "PBE0-D3(BJ)": 6.85, "r²SCAN-D4": 6.31, "B2GP-PLYP-D3(BJ)": 6.32}], "agreement": {"margin": 0.05, "all methods": {"on_each_member's_sign": {"agree": 3, "disagree": 0}, "on_each_pair's_order": {"agree": 3, "disagree": 0}}, "PBE0-D3(BJ) against ωB97M-V": {"on_each_member's_sign": {"agree": 3, "disagree": 0}, "on_each_pair's_order": {"agree": 3, "disagree": 0}, "mean_difference": -0.323, "mean_absolute_difference_as_percent_of_the_mean_size": 3.3, "mean_absolute_difference_in_changes_between_members_as_percent_of_their_mean_size": 2.4}, "r²SCAN-D4 against ωB97M-V": {"on_each_member's_sign": {"agree": 3, "disagree": 0}, "on_each_pair's_order": {"agree": 3, "disagree": 0}, "mean_difference": -0.813, "mean_absolute_difference_as_percent_of_the_mean_size": 8.4, "mean_absolute_difference_in_changes_between_members_as_percent_of_their_mean_size": 4.9}, "B2GP-PLYP-D3(BJ) against ωB97M-V": {"on_each_member's_sign": {"agree": 3, "disagree": 0}, "on_each_pair's_order": {"agree": 3, "disagree": 0}, "mean_difference": -0.167, "mean_absolute_difference_as_percent_of_the_mean_size": 4.3, "mean_absolute_difference_in_changes_between_members_as_percent_of_their_mean_size": 18.2}}}, {"quantity": "the adiabatic ionisation energy, in eV", "methods_and_checks": ["Single points in PySCF, in a triple-zeta basis with diffuse functions (quadruple zeta for CCSD(T)), on ωB97X-D3(BJ) structures, with a shared spin–orbit shift and, unless the value is vertical, zero-point energy. A member may never have been made. Each ion has the lowest form that any start reached. Other isomers weren't searched for, and may lie lower. The check that follows covers only the members that are marked as within it. On 23 measured adiabatic ionisation energies of transition metals' compounds (small oxides, carbonyls, Cp compounds and three monofluorides), ωB97M-V is off by a mean of 0.22 eV (2.9%), which passes the limit of 5% that was set beforehand, as do its trends."], "members": [{"member": "CuF2", "note": "The methods disagree on the spin of CuF2⁺: the singlet is lower in B2GP-PLYP-D3(BJ), by up to 0.05 eV. The relaxed CuF2⁺ is taken as the triplet in every method. In B2GP-PLYP-D3(BJ) the adiabatic ionisation energy is above the vertical one, by up to 0.27 eV in electronic energy, which a method's own lowest structures and states couldn't give. These are single points on ωB97X-D3(BJ)'s, so at least one of the two values is poor there. Its own record has more doubts.", "ωB97M-V": 13.1, "PBE0-D3(BJ)": 12.77, "r²SCAN-D4": 12.24, "B2GP-PLYP-D3(BJ)": 13.6, "CCSD(T)": 13.41}, {"member": "CuF(dmap)", "note": "In ωB97M-V the form found of CuF(dmap)⁺ lies 0.92 eV above CuF and dmap⁺ (rearranged), so it's at best metastable, and a loose complex of those would be lower. The singlet of CuF(dmap)⁺ lies too close to its triplet to be sure of its spin.", "ωB97M-V": 8.61, "PBE0-D3(BJ)": 8.43, "r²SCAN-D4": 8.16, "B2GP-PLYP-D3(BJ)": 8.74}, {"member": "Cu(dmap)2", "ωB97M-V": 6.72, "PBE0-D3(BJ)": 6.48, "r²SCAN-D4": 5.99, "B2GP-PLYP-D3(BJ)": 6.02}], "agreement": {"margin": 0.05, "all methods": {"on_each_member's_sign": {"agree": 3, "disagree": 0}, "on_each_pair's_order": {"agree": 3, "disagree": 0}}, "PBE0-D3(BJ) against ωB97M-V": {"on_each_member's_sign": {"agree": 3, "disagree": 0}, "on_each_pair's_order": {"agree": 3, "disagree": 0}, "mean_difference": -0.25, "mean_absolute_difference_as_percent_of_the_mean_size": 2.6, "mean_absolute_difference_in_changes_between_members_as_percent_of_their_mean_size": 2.4}, "r²SCAN-D4 against ωB97M-V": {"on_each_member's_sign": {"agree": 3, "disagree": 0}, "on_each_pair's_order": {"agree": 3, "disagree": 0}, "mean_difference": -0.68, "mean_absolute_difference_as_percent_of_the_mean_size": 7.2, "mean_absolute_difference_in_changes_between_members_as_percent_of_their_mean_size": 6.4}, "B2GP-PLYP-D3(BJ) against ωB97M-V": {"on_each_member's_sign": {"agree": 3, "disagree": 0}, "on_each_pair's_order": {"agree": 3, "disagree": 0}, "mean_difference": -0.0233, "mean_absolute_difference_as_percent_of_the_mean_size": 4.7, "mean_absolute_difference_in_changes_between_members_as_percent_of_their_mean_size": 18.8}}}, {"quantity": "the adiabatic electron affinity, in eV", "methods_and_checks": ["Single points in PySCF, in a triple-zeta basis with diffuse functions (quadruple zeta for CCSD(T)), on ωB97X-D3(BJ) structures, with a shared spin–orbit shift and, unless the value is vertical, zero-point energy. A member may never have been made. Each ion has the lowest form that any start reached. Other isomers weren't searched for, and may lie lower. The check that follows covers only the members that are marked as within it. On 36 measured adiabatic electron affinities of transition metals' compounds (mostly oxides and carbonyls, with only two halides), ωB97M-V is off by a mean of 0.20 eV (9.8%), which passes the limit of 12% that was set beforehand, as do its trends."], "members": [{"member": "CuF2", "ωB97M-V": 3.34, "PBE0-D3(BJ)": 3.2, "r²SCAN-D4": 3.32, "B2GP-PLYP-D3(BJ)": 3.9, "CCSD(T)": 3.42}, {"member": "CuF(dmap)", "ωB97M-V": 1.82, "PBE0-D3(BJ)": 1.65, "r²SCAN-D4": 1.63, "B2GP-PLYP-D3(BJ)": 2.39}, {"member": "Cu(dmap)2", "note": "Cu(dmap)2⁻ has 2 stretched or broken Cu–N bonds (3.05, 3.90 Å). So this value isn't comparable with an intact ion's.", "ωB97M-V": 0.94, "PBE0-D3(BJ)": 0.79, "r²SCAN-D4": 0.7, "B2GP-PLYP-D3(BJ)": 1.43}], "agreement": {"margin": 0.05, "all methods": {"on_each_member's_sign": {"agree": 3, "disagree": 0}, "on_each_pair's_order": {"agree": 3, "disagree": 0}}, "PBE0-D3(BJ) against ωB97M-V": {"on_each_member's_sign": {"agree": 3, "disagree": 0}, "on_each_pair's_order": {"agree": 3, "disagree": 0}, "mean_difference": -0.153, "mean_absolute_difference_as_percent_of_the_mean_size": 7.5, "mean_absolute_difference_in_changes_between_members_as_percent_of_their_mean_size": 1.3}, "r²SCAN-D4 against ωB97M-V": {"on_each_member's_sign": {"agree": 3, "disagree": 0}, "on_each_pair's_order": {"agree": 3, "disagree": 0}, "mean_difference": -0.15, "mean_absolute_difference_as_percent_of_the_mean_size": 7.4, "mean_absolute_difference_in_changes_between_members_as_percent_of_their_mean_size": 9.2}, "B2GP-PLYP-D3(BJ) against ωB97M-V": {"on_each_member's_sign": {"agree": 3, "disagree": 0}, "on_each_pair's_order": {"agree": 3, "disagree": 0}, "mean_difference": 0.54, "mean_absolute_difference_as_percent_of_the_mean_size": 26.6, "mean_absolute_difference_in_changes_between_members_as_percent_of_their_mean_size": 3.3}}}, {"quantity": "the peak of the total cross section for ionisation by electrons, in Å²", "methods_and_checks": ["The binary-encounter-Bethe (BEB) model, on PySCF's Hartree–Fock orbitals with its threshold moved to DFT's ionisation energy, or on G₀W₀'s levels from ωB97X-D3(BJ). Both have core potentials beyond Ne. On 1 measured peak cross section of a transition metal's compound, BEB on Hartree–Fock's levels is off by 0.30 Å² (2.0%), but that is too few to judge."], "members": [{"member": "CuF2", "BEB on Hartree–Fock's levels": 4.93, "BEB on G₀W₀'s levels": 5.67}, {"member": "CuF(dmap)", "BEB on Hartree–Fock's levels": 18.6, "BEB on G₀W₀'s levels": 21.2}, {"member": "Cu(dmap)2", "BEB on Hartree–Fock's levels": 34.5, "BEB on G₀W₀'s levels": 40.6}], "agreement": {"BEB on G₀W₀'s levels against BEB on Hartree–Fock's levels": {"on_each_member's_sign": {"agree": 3, "disagree": 0}, "on_each_pair's_order": {"agree": 3, "disagree": 0}, "mean_difference": 3.15, "mean_absolute_difference_as_percent_of_the_mean_size": 16.3, "mean_absolute_difference_in_changes_between_members_as_percent_of_their_mean_size": 18.1}}}, {"quantity": "the mean static electronic polarisability, in Å³", "methods_and_checks": ["ωB97M-V without its VV10 term, in PySCF, with all electrons in x2c-TZVPPall and diffuse functions. The polarisability is the electronic part alone, from the dipole in small static fields. The check that follows covers only the members that are marked as within it. On 16 measured polarisabilities (of hydrides, halides, three metallocenes and OsO4), ωB97M-V is off by a mean of 0.31 Å³ (3.6%), which passes the limit of 6% that was set beforehand, as do its trends."], "members": [{"member": "CuF2", "ωB97M-V": 3.23}, {"member": "CuF(dmap)", "ωB97M-V": 14.5}, {"member": "Cu(dmap)2", "ωB97M-V": 26.0}]}]}